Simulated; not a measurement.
{"formula": "OsTe2", "space_group": "Pnnm", "property": "point defect", "of": {"defect": "F on Te's site"}, "method": {"name": "DD-RSH-CAM supercell at one k-point, with the atoms held where r²SCAN left them after a search in PBEsol, and corrected for its size", "program": "VASP 6.6.1, with our DFT code for the band gap and the permittivities, our DFT code for the step to the valence-band top, and pydefect 0.10.1 for the correction", "known_error": "Seventeen donors' levels were 0.19 eV from measured ones on average, but the six deeper than 0.1 eV were 0.4 off and the worst 1.7. Any check of this hybrid's levels against measurement, here or in the notes, used r²SCAN's step from the supercell's highest filled level to the valence-band top. None was repeated with the hybrid's own step, which is used here. That step is calculated in our DFT code, and is taken to be the same in VASP."}, "notes": ["Charges from +1 to −3 were calculated, in a supercell of 48 atoms whose images lie 10.6 Å apart. There, at one mean-value k-point, away from Γ, VASP relaxed 22 defect structures with PBEsol, and then, with r²SCAN, the best at each charge that the defect held. A relaxation stops, often at its first step in the second functional, once it is predicted to gain under 4 meV more in the first or 8 meV in the second, and that gain is counted. One that runs out of steps may have up to 50 meV left. The size correction (after Kumagai and Oba) uses a static permittivity of 18 to 27 by axis.", "Only the nearest neighbours are listed, so longer bonds may be left out."], "caution": "The crystal's structure or ground state is in some doubt; see the notes after the results.", "values": {"host_band_gap_eV": 0.99, "stable_charges": [1, 0, -1], "transition_levels": [{"charges": "+1/0", "above_valence_band_eV": 0.14, "below_conduction_band_eV": 0.86}, {"charges": "0/-1", "above_valence_band_eV": 0.4, "below_conduction_band_eV": 0.59}]}, "structure": {"cell": {"a": 5.32, "b": 6.436, "c": 4.072}, "sites": [["Os", "2a", 0, 0, 0], ["Te", "4g", 0.2224, 0.367, 0]], "relaxed_in": "r²SCAN", "starting_structure": "a calculated one from the Materials Cloud three-dimensional crystals database, as copied in the data set Massive Atomic Diversity"}, "ground_state": {"method": "r²SCAN", "program": "our DFT code", "energy_above_hull_meV_per_atom": 0, "magnetic_order": "none"}, "notes_on_the_results": {"notes": ["VASP then ran DD-RSH-CAM on three of the defect's structures and on the perfect cell, with the atoms held. Those are the states that were stable in r²SCAN or might become so, and the hybrid hasn't tested any other charge. The valence-band top is the perfect cell's highest level, moved by DD-RSH-CAM's own step from its k-point to the true top, and the gap of 1.0 eV is DD-RSH-CAM's by our DFT code. These values leave out spin–orbit coupling, which narrows the ground state's gap by 0.03 eV. The step from the perfect cell's highest filled level to the valence-band top is 0.42 eV, by two DD-RSH-CAM runs in our DFT code on r²SCAN's structures: the perfect supercell at its one k-point, and the crystal's own cell on a k-mesh. Having only one k-point shifts that level, usually downwards through the exact exchange, and counting the step from it cancels that error. DD-RSH-CAM's share of exact exchange falls from 100% at short range to 6% at long range, which is the inverse of the crystal's electronic permittivity, and is half way between at 0.4 Å. Where a band edge is made of d levels whose shell isn't full, DD-RSH-CAM's gap can be far too wide: by 1 to 3 eV in the monoxides from MnO to NiO (Liu et al., 2020, J. Phys.: Condens. Matter 32, 015502). In our tests it is 0.7 eV too wide in TiO₂, whose shell is empty, and in LiCoO₂, whose cobalt has no moment, it is 6.5 eV where HSE06 gives 4.2.", "As the Fermi level rises through the gap, the defect's charge goes from +1 to 0, then −1. (+1/0) lies 0.14 eV above the valence-band top and 0.86 eV below the conduction-band bottom. (0/−1) lies 0.40 eV above the valence-band top and 0.59 eV below the conduction-band bottom.", "Counting from the valence-band top, the study from r²SCAN's energies, in HSE06's gap of 1.1 eV, has (+1/0) at 0.37 eV; (0/−1) at 0.57 eV. That puts (+1/0) 0.75 eV and (0/−1) 0.56 eV below HSE06's conduction-band bottom.", "At a charge of +1, it has 1 Os at 2.16 Å, where Te had 3 Os at 2.65 Å and 1 Te at 2.92 Å (of which 2 Os are now 2.92 to 3.08 Å away and 1 Te is now 3.21 Å away), and lies 0.5 Å off the site. At a charge of 0, with one unpaired electron and 55% of the atoms' spin on one Te and one Os, it has 1 Os at 2.13 Å, where Te had 3 Os at 2.65 Å and 1 Te at 2.92 Å (of which 2 Os are now 3.01 Å away and 1 Te is now 3.13 Å away), and lies 0.6 Å off the site. At a charge of −1, it has 1 Os at 2.14 Å, where Te had 3 Os at 2.65 Å and 1 Te at 2.92 Å (of which 2 Os are now 2.93 to 2.97 Å away and 1 Te is now 3.17 Å away), and lies 0.6 Å off the site.", "The remaining notes are on the crystal's structure and ground state.", "Without spin–orbit coupling, a narrow gap in r²SCAN of a compound of Sb, Te, Hg or Tl can be too wide as well as too narrow."]}, "run_times": {"this_property": ["Our DFT code, r²SCAN DFPT permittivity and Born charges with their ground state (6 atoms, 160 k-points, further k-points of its own for the field's response): 24 s on 16 vCPUs (AMD EPYC).", "Our DFT code, RPA@r²SCAN dielectric matrix at one q-point with its ground state (6 atoms, 4 k-points, 1,252 empty bands, 150 eV screening cutoff): 16 s on 16 vCPUs (Intel Xeon).", "Our DFT code, DD-RSH-CAM single point, 2 runs (6 atoms, 128 k-points): 35 to 57 s each on 16 vCPUs.", "Our DFT code, DD-RSH-CAM's screened stand-in single point with band energies (6 atoms, 128 k-points, bands at 6 k-points): 63 s on 16 vCPUs (AMD EPYC).", "Our DFT code, r²SCAN single point (6 atoms, 72 k-points): 5 s on 4 vCPUs (AMD EPYC).", "Our DFT code, HSE06 single point with band energies (6 atoms, 128 k-points, bands at 6 k-points): 76 s on 16 vCPUs (Intel Xeon).", "Our DFT code, HSE06 single point (6 atoms, 128 k-points): 75 s on 16 vCPUs (Intel Xeon).", "Our DFT code, r²SCAN single point with band energies (6 atoms, 180 k-points, bands at 4 k-points): 7 s on 4 vCPUs (AMD EPYC).", "Our DFT code, r²SCAN DFPT Γ-point phonons, permittivity and Born charges with their ground state (6 atoms, 160 k-points, further k-points of its own for the field's response): 35 s on 16 vCPUs (AMD EPYC).", "pydefect, finite-size charge corrections, 26 runs: 1 to 4 s each on 4 vCPUs, summing to 74 s.", "Our DFT code, DD-RSH-CAM single point of the perfect supercell for the step to the valence-band top (48 atoms, 1 k-point): 48 s on 16 vCPUs (Intel Xeon).", "Our DFT code, DD-RSH-CAM single point with band edges for the step to the valence-band top (6 atoms, 120 k-points): 14 s on 16 vCPUs (Intel Xeon).", "Its runs, timed or not, include those on the perfect crystal, and the semilocal search for the defect's structures."]}}